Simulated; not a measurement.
{"formula": "CaCoP2O7", "space_group": "P-1", "property": "band gap and magnetic moments under pressure", "method": {"name": "r²SCAN+U (U = 2.3 eV on Co), from cells of slightly less and more volume with the shape and atoms relaxed, at 0 K", "program": "dft", "known_error": "In our tests of r²SCAN on nine mostly stiff crystals without moments, the gap's dE/d ln V was on average 1.0 eV from the measured one and its dE/dP 7 meV per GPa, though a soft crystal's error per GPa can be many times that, and those tests say nothing of a magnet's slopes."}, "notes": ["The remaining notes are on the crystal's structure and ground state.", "In our tests on oxides, the gap in r²SCAN with a U missed measured ones by 0.5 eV on average, and was about as often too wide as too narrow.", "r²SCAN+U can choose the wrong magnetic order, or give one to a crystal that really has none."], "caution": "Some of these results are doubtful; see the notes after them.", "values": {"gap_slope_with_pressure_meV_per_GPa": -7.2, "gap_slope_with_log_volume_eV": 0.52, "least_direct_gap_slope_with_log_volume_eV": 0.42, "log_moment_slope_with_log_volume": 0.0, "hydrostatic_bulk_modulus_GPa": 72.2}, "structure": {"cell": {"a": 6.564, "b": 6.544, "c": 6.463, "alpha": 96.83, "beta": 87.56, "gamma": 114.02}, "sites": [["Ca", "2i", 0.1915, 0.2367, 0.3695], ["Co", "2i", 0.225, 0.6, 0.8505], ["P", "2i", 0.2544, 0.7334, 0.3585], ["P", "2i", 0.3251, 0.1383, 0.873], ["O", "2i", 0.1326, 0.5526, 0.1777], ["O", "2i", 0.1383, 0.8821, 0.4383], ["O", "2i", 0.1508, 0.8992, 0.8786], ["O", "2i", 0.2565, 0.2929, 0.7643], ["O", "2i", 0.3026, 0.6132, 0.5267], ["O", "2i", 0.4328, 0.2485, 0.0856], ["O", "2i", 0.4821, 0.8991, 0.2699]], "relaxed_in": "r²SCAN+U (U = 2.3 eV on Co)", "starting_structure": "a calculated one from the Materials Project"}, "ground_state": {"method": "r²SCAN+U", "program": "dft", "energy_above_hull_meV_per_atom": 5, "band_gap_eV": 3.79, "magnetic_order": "antiferromagnetic"}, "notes_on_the_results": {"notes": ["With 2% less and more volume (steps of 0.02 in ln V), and the shape and atoms relaxed, in the same magnetic order, the pressure changes by +1.49 and −1.40 GPa, which is a bulk modulus of 72.2 GPa. Each 1% of volume changes a by 0.78%, b by 0.22% and c by 0.09%, and the angles too.", "The r²SCAN+U gap changes by −13 meV when squeezed and by +8 meV when stretched, so dE/d ln V is 0.52 eV and dE/dP is −7.2 meV per GPa. The two sides differ, so that slope is rough.", "The least direct gap changes by −11 meV when squeezed and by +6 meV when stretched, so its dE/d ln V is 0.42 eV and its dE/dP is −5.8 meV per GPa. The two sides differ, so that slope is rough.", "The integral of the spin density's size, which is 0.27 μB per atom, changes by 0.00% when squeezed and by −0.01% when stretched, so d ln m/d ln V is 0.00.", "A slope of under 1 eV in the volume is within the method's error, so even its sign is unsure.", "The remaining notes are on the crystal's structure and ground state.", "The crystal's relaxation moved far from the starting structure.", "The crystal lies 5 meV per atom above another structure of this formula, one built by analogy with a form of CaCuP₂O₇, in space group P2_1/c."]}, "run_times": {"this_property": ["r²SCAN+U relaxation in a fixed cell, 11 runs (44 atoms, 90 k-points, spin-polarised): from 3.5 min (3 steps) to 21 min (8 steps) on 16 vCPUs, summing to 1.9 h.", "r²SCAN+U single point with band energies, 3 runs (44 atoms, 90 k-points, spin-polarised): from 73 s (bands at 46 k-points) to 2.2 min (bands at 81 k-points) on 16 vCPUs (AMD EPYC), summing to 5.5 min.", "Together these used 32 vCPU-hours."]}}